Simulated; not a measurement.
{"title": "Selective deposition: binding and first reactions of H₂ [hydrogen] on bare C54-TiSi₂(001)", "notation": "A star marks what is bound to the surface.", "series": [{"series": "Selective deposition: H₂ [hydrogen] on each surface", "what_changes": "the surface"}, {"series": "Selective deposition: each co-reactant on bare C54-TiSi₂(001)", "what_changes": "the co-reactant"}], "method": {"slab": "The slab was cut from the bulk crystal, with 4 atomic layers. The lowest 2 are held at the bulk's places. For this record DFT relaxed all but the 48 held atoms of the slab's 96 (Ti₃₂Si₆₄), in a periodic cell of 12.55 by 12.62 Å at 98° (1.57 nm²) that is 22.5 Å high.", "dft": "Plane-wave PAW DFT, with a cutoff of 510 eV (around which the plane waves fade out), a 3×3 mesh of k-points centred on Γ, Gaussian smearing of 0.2 eV and a dipole correction. Each gas is one molecule in a box, at the same cutoff. Structures were converged on r²SCAN+rVV10's own forces, to 0.03 eV/Å unless a doubt says otherwise, by our optimiser, in which a learned potential only chooses the next point. Each energy is then a single point with a search for lower electronic states, magnetic ones included. The values in optB88-vdW, rev-vdW-DF2 and RPBE are such single points on r²SCAN+rVV10's structures, and not those methods' own minima or saddles. RPBE has no dispersion term, so can put a state that dispersion binds, as it does a large adsorbed molecule, far too high.", "search_for_poses": "Poses of the whole molecule were proposed by the learned potential PET-MAD-S 1.6.0 and another learned potential, from 208 starts and by brief heating. DFT relaxed 5 of the lowest. The bound state is the lowest that stayed whole, of those and of the reactions' own starts, and a lower one may exist.", "search_for_reactions": "The sorts of reaction were chosen by rule, from the molecule's groups and the face's sites. Each was searched with the potential PET-MAD (PET-MAD-S 1.6, learned from r²SCAN without spin), with D3(BJ) added, from many docked starts at a few sites of each kind and from the lowest poses, by climbing from half-made bonds and by driving them. DFT followed the likeliest paths of the likeliest sorts, going by their tops and by how firmly their products are held. A product is its own path's, and a lower one may lie at another site. A saddle has a negative curvature in DFT, and was followed down on both sides. No barrier was searched for between the gas, the bound state and a path's own start. A lower path, or another reaction altogether, may exist.", "warnings": "The optimiser's points go through the program's interface for dynamics, which can warn of a trajectory's energy whenever the search jumps to an unrelated structure. A real change of electronic state at a given structure shows against its single point, and is then listed as a doubt.", "states": "All of these are r²SCAN+rVV10's, unless a key names another method. An atom's number is its place in the cell, and a bonded neighbour is any atom within about 1.3 times the sum of the covalent radii, which at a saddle can be a mere contact. Energies count from the surface before the step, with any arriving gas far away. An imaginary wavenumber is from DFT's curvature along a direction that the optimiser's model gave, so its size is a lower limit. Where a molecule has no bound empty level, its LUMO is a state of its box. A d band's centre is taken from 10 eV below the Fermi level to 5 eV above. The dipole is the whole cell's, and is positive where its positive end is on top. Lists of vibrations hold the other atoms still, and so can give a smaller imaginary one. Positions are those of the molecule and the atoms that hold it, with the vacuum along +z."}, "known_errors": ["This method's transition states missed our check against measurements: r²SCAN+rVV10 put 18 of 19, mostly of small molecules on silicon and metals, lower against the gas than experiments do, and was off by 0.38 eV on average (76% of their mean size, or 3.7 decades in a rate at 250 °C), and rev-vdW-DF2 by 0.30 eV (59%). A second check judged r²SCAN+rVV10's mean errors by pass marks that we fixed beforehand. Its measurements are mostly of small molecules, and its desorptions mostly of weakly bound ones, near 200 K. The 55 free-energy barriers to desorption from metals were 22% off, mostly too high, which passes, but is no better than guessing one value for all (rev-vdW-DF2 was 30% off, mostly too low, and misses). Without Au and Ag r²SCAN+rVV10's error is 32%, which would miss. The 31 on bare oxides and graphite were 18% off, which passes (rev-vdW-DF2 was 29% off, and misses). The 20 prefactors of desorption were 1.5 decades off, mostly too high, which only just passes, but is no better than guessing one value for all. The 16 free-energy barriers to a first reaction on metals were 26% off, mostly too low, which misses (rev-vdW-DF2 was 26% off, mostly too low, and misses). The 14 free-energy barriers to a layer's decomposition on metals were 51% off, mostly too high, which misses, and is no better than guessing one value for all (rev-vdW-DF2 was 50% off, and misses). The worst was four times too high, in a perfect layer that left its fragments no free site, and 3 more layers gave no value. The 10 chances that a precursor reacts at a collision were 4.2 decades off, too high in 8, which misses, and is no better than guessing one value for all (rev-vdW-DF2 was 4.0 decades off, too high in 8, and misses). About half of those references are our estimates from the dose that saturates a face, whereas the calculation is for its best site. The 12 chances that H₂ or CH₄ reacts at a collision with a metal were 1.6 decades off, too high in 12, which passes (rev-vdW-DF2 was 1.0 decades off, too high in 10, and passes). The 43 full layers' densities were 27% off, which misses. On metals the outcome was right for 42 of 43 molecules that react on heating, and 18 of 27 that leave whole, which misses. Another 5 of its slowest cases hadn't ended. No rate was checked for a precursor of Mo, Ru or Hf, on a native oxide, or for any precursor on a layer.", "In r²SCAN+rVV10, 39 bound states moved by 0.02 eV on average (1% of the binding), and by 0.2 eV at most. The tops of 34 fastest reactions moved by 0.11 eV (11% of the barrier): four were lower by 0.1 to 0.5 eV, and three were higher, the worst by 0.8 and 1.2 eV. Once a slower reaction's top fell by 0.5 eV, which made it the fastest. Both searches share their potentials and their rules for sites, so they can miss the same path.", "Outside the rates, energies are electronic ones, extrapolated to no smearing, with no zero-point, thermal or entropy terms and no spin–orbit coupling. They hold for this slab and coverage, and the slab's size wasn't varied for this case.", "The face is one ideal slab, without steps, defects or impurities other than any that its description names, and it carries one such molecule in each cell.", "These are calculated steps on ideal slabs, and no forecast of whether or where a film grows, even where the methods agree. A rule that we built on such steps called 22 of 50 published cases of selective deposition rightly (44%), where always saying “no selectivity” gets 25.", "The TiSi₂(001) slab isn't in its lowest form. The values here count from the slab as it was prepared, unless they say otherwise. We didn't test whether a state has taken a lower form."], "binding": {"value": {"quantity": "adsorption energy, which is negative where it binds. With its sign turned it's the barrier to desorption, if none lies in the way of adsorption", "eV": {"r²SCAN+rVV10": -0.43, "optB88-vdW": -0.37, "rev-vdW-DF2": -0.39, "RPBE": -0.17}, "agreement": "The slab's 3 methods with dispersion agree on the sign, and span 0.06 eV, or 14% of r²SCAN+rVV10's value. RPBE, without dispersion, has the same sign as r²SCAN+rVV10."}, "relaxed_poses_above_the_lowest_in_r²SCAN+rVV10_eV": "0.00, 0.00, 0.00, 0.00, 0.00. These are the relaxations' own energies, before any search for a lower magnetic state.", "held_by": "no bond or hydrogen bond, going by distances", "shortest_distances_Å": {"its H to the face's Ti": 2.03}, "its_most_stretched_bond": "H–H, by 6%", "states": {"the surface alone": {"bonded_neighbours_Å": {"Ti77": "8 Si at 2.51 to 2.86"}, "bader_charges_e": {"Ti77": 1.23}, "work_function_eV": 3.84, "d_band_centres_from_the_fermi_level_eV": {"Ti77": 0.67}, "dipole_e_Å": 0.05}, "the free molecule": {"bonded_neighbours_Å": {"H97": "H98 0.74", "H98": "H97 0.74"}, "bader_charges_e": {"H97": 0.0, "H98": 0.0}, "homo_lumo_gap_eV": {"r²SCAN+rVV10": 10.91}}, "the bound molecule": {"bonded_neighbours_Å": {"Ti77": "H97 2.03, H98 2.05, 8 Si at 2.54 to 2.86", "H97": "H98 0.79, Ti77 2.03", "H98": "H97 0.79, Ti77 2.05"}, "bader_charges_e": {"Ti77": 1.25, "H97": -0.02, "H98": -0.06, "sum over the atoms from the gas": -0.09}, "work_function_eV": 3.76, "dipole_e_Å": 0.11}}, "vibrations": {"method": "r²SCAN+rVV10, harmonic, with imaginary wavenumbers written as negative", "moving_atoms": "H2", "zero_point_energy_less_the_reactants_eV": 0.12, "wavenumbers_per_cm": [3613, 1209, 667, 385, 258, 250]}, "positions_Å": "Ti77 5.02 3.86 12.43; H97 4.59 3.61 14.40; H98 5.32 3.90 14.45"}, "reactions": [{"sort": "scission of its H–H bond", "equation": "H₂ → H* + H*", "reacting_bonds": {"where_the_path's_search_began": "over one Ti atom", "bonds_to_break": ["H97–H98"], "pairs_that_the_search_drew_together": ["H98–Ti77", "H97–Ti77"]}, "outcome": "One saddle was found on the path.", "values": [{"quantity": "barrier, from the bound molecule to the highest saddle", "eV": {"r²SCAN+rVV10": 0.38, "optB88-vdW": 0.44, "rev-vdW-DF2": 0.41, "RPBE": 0.45}, "agreement": "The slab's 3 methods with dispersion span 0.06 eV, or 16% of r²SCAN+rVV10's value."}, {"quantity": "energy of the highest saddle, from the reactants apart", "eV": {"r²SCAN+rVV10": -0.05, "optB88-vdW": 0.07, "rev-vdW-DF2": 0.02, "RPBE": 0.28}, "agreement": "The slab's 3 methods with dispersion disagree on the sign, and span 0.12 eV, about a value near zero. RPBE, without dispersion, has the opposite sign to r²SCAN+rVV10."}, {"quantity": "reaction energy with all the products on the surface, from the reactants apart", "eV": {"r²SCAN+rVV10": -0.54, "optB88-vdW": -0.41, "rev-vdW-DF2": -0.45, "RPBE": -0.18}, "agreement": "The slab's 3 methods with dispersion agree on the sign, and span 0.13 eV, or 24% of r²SCAN+rVV10's value. RPBE, without dispersion, has the same sign as r²SCAN+rVV10."}], "states": [{"state": "the path's start", "is": "a minimum", "energy_eV": -0.43, "lengths_Å": {"H97–H98": 0.79, "H98–Ti77": 2.05, "H97–Ti77": 2.03}, "bonded_neighbours_Å": {"Ti77": "H97 2.03, H98 2.05, 8 Si at 2.54 to 2.85", "H97": "H98 0.79, Ti77 2.03", "H98": "H97 0.79, Ti77 2.05"}, "bader_charges_e": {"Ti77": 1.25, "H97": -0.02, "H98": -0.07, "sum over the atoms from the gas": -0.09}, "work_function_eV": 3.76, "dipole_e_Å": 0.11}, {"state": "the saddle", "is": "a saddle", "energy_eV": -0.05, "lengths_Å": {"H97–H98": 1.29, "H98–Ti77": 1.78, "H97–Ti77": 1.83}, "imaginary_wavenumber_per_cm": 879, "bonded_neighbours_Å": {"Ti77": "H98 1.78, H97 1.83, 8 Si at 2.59 to 2.96", "H97": "Si81 1.80, Ti77 1.83", "H98": "Ti77 1.78"}, "bader_charges_e": {"Ti77": 1.35, "H97": -0.36, "H98": -0.37, "sum over the atoms from the gas": -0.73}, "work_function_eV": 3.96, "dipole_e_Å": -0.06, "other_bonds_since_the_reactants": "Si81–H97 formed"}, {"state": "the path's end", "is": "a minimum", "energy_eV": -0.54, "lengths_Å": {"H97–H98": 2.79, "H98–Ti77": 1.98, "H97–Ti77": 1.98}, "bonded_neighbours_Å": {"Ti77": "H98 1.98, H97 1.98, 8 Si at 2.57 to 3.04", "H97": "Si81 1.64, Ti77 1.98", "H98": "Si85 1.65, Ti77 1.98"}, "bader_charges_e": {"Ti77": 1.31, "H97": -0.7, "H98": -0.69, "sum over the atoms from the gas": -1.39}, "work_function_eV": 3.85, "dipole_e_Å": 0.04, "other_bonds_since_the_reactants": "Si81–H97 and Si85–H98 formed"}], "vibrations_at_its_top": {"method": "r²SCAN+rVV10, harmonic, with imaginary wavenumbers written as negative", "moving_atoms": "H2Si", "zero_point_energy_less_the_reactants_eV": 0.02, "wavenumbers_per_cm": [1575, 1357, 804, 698, 304, 259, 238, 143, -880]}, "positions_Å": {"the saddle": "Ti77 4.94 3.85 12.51; Si81 3.27 1.84 12.44; H97 4.01 2.85 13.74; H98 4.96 3.54 14.26", "the path's end": "Ti77 4.99 3.94 12.46; Si81 3.37 1.82 12.46; Si85 7.52 3.17 12.47; H97 3.88 2.82 13.65; H98 6.52 3.69 13.68"}}], "rates": {"about": "Rates are by transition-state theory, from each named method's energies on r²SCAN+rVV10's structures, with a value for each temperature. The spread is the range of the methods' logarithms. rev-vdW-DF2 and optB88-vdW are close kin, so their agreement shows little. Gases are ideal, with their translation, rigid rotation, symmetry number and spin. Calculated vibrations are r²SCAN+rVV10's harmonic ones, of the whole molecule and of the surface's light atoms that it engages. A small imaginary one counts as real, and any under 50 cm⁻¹ is raised to that. Every site is taken to cover 0.2 nm², to match the calculated one, to ignore its neighbours and to trap each molecule that strikes it while it's empty. Desorption follows from that by detailed balance. “At once” marks a constant over kT/h, about 10¹³ s⁻¹, where this theory fails and no spread is given. A reaction's rate is how fast an unreacted site is converted for good, if that were its only reaction. A product can fall back until its by-product leaves, or until a further step uses it up, which is assumed to take a second. Only the time that a site spends unreacted is counted, so a rate can exceed that step's. An H atom that splits off an arriving molecule on a metal is assumed not to return. The rate includes the wait for a molecule, so it can't exceed the collisions, and methods that all reach that limit may still differ on the barrier. Tunnelling, other conformers and a weakly bound molecule's free gliding are left out, so the spread isn't the whole error. These are single steps on an ideal face, and not rates of growth.", "celsius": [150, 250, 350, 450], "gas_pressure_Pa": 10, "log10_collisions_with_a_site_per_second": [5.3, 5.2, 5.2, 5.1], "the_whole_molecule": {"vibrations": "calculated", "entropy_of_adsorption_J_per_mol_K_at_250_C_and_1_bar": -110, "desorption": {"log10_prefactor_per_second_at_250_C": 14.7, "arrhenius_activation_energy_eV_at_250_C": {"r²SCAN+rVV10": 0.33, "rev-vdW-DF2": 0.29, "optB88-vdW": 0.27}, "log10_rate_constant_per_second": {"r²SCAN+rVV10": [10.8, 11.5, 12.0, 12.4], "rev-vdW-DF2": [11.2, 11.9, 12.3, 12.7], "optB88-vdW": [11.5, 12.1, 12.5, 12.8], "spread": [0.7, 0.6, 0.5, 0.4]}}, "log10_share_of_sites_taken_if_it_did_not_react": {"r²SCAN+rVV10": [-5.5, -6.3, -6.9, -7.2], "rev-vdW-DF2": [-6.0, -6.7, -7.2, -7.5], "optB88-vdW": [-6.2, -6.9, -7.3, -7.7], "spread": [0.7, 0.6, 0.4, 0.5]}}, "reactions": [{"equation": "H₂ → H* + H*", "note": "By r²SCAN+rVV10 at 150 °C its H could return within a second, so its rate holds only if that H is carried off.", "vibrations": "calculated", "over_its_transition_state_from_the_bound_molecule": {"log10_prefactor_per_second_at_250_C": 12.5, "arrhenius_activation_energy_eV_at_250_C": {"r²SCAN+rVV10": 0.27, "rev-vdW-DF2": 0.31, "optB88-vdW": 0.34}, "log10_rate_constant_per_second": {"r²SCAN+rVV10": [9.2, 9.8, 10.2, 10.5], "rev-vdW-DF2": [8.8, 9.5, 10.0, 10.3], "optB88-vdW": [8.4, 9.2, 9.7, 10.1], "spread": [0.8, 0.6, 0.5, 0.4]}}, "log10_reverse_rate_constant_per_second": {"r²SCAN+rVV10": [8.0, 9.1, 9.8, 10.3], "rev-vdW-DF2": [8.2, 9.2, 9.9, 10.5], "optB88-vdW": [8.0, 9.1, 9.8, 10.3], "spread": [0.2, 0.1, 0.1, 0.2]}, "log10_chance_that_a_colliding_molecule_reacts_before_it_leaves": {"r²SCAN+rVV10": [-1.6, -1.7, -1.8, -1.9], "rev-vdW-DF2": [-2.4, -2.4, -2.4, -2.3], "optB88-vdW": [-3.0, -2.9, -2.8, -2.7], "spread": [1.4, 1.2, 1.0, 0.8]}, "log10_rate_per_site_per_second": {"r²SCAN+rVV10": [3.7, 3.5, 3.4, 3.3], "rev-vdW-DF2": [2.8, 2.8, 2.8, 2.8], "optB88-vdW": [2.2, 2.3, 2.4, 2.4], "spread": [1.5, 1.2, 1.0, 0.9]}}]}, "notes_on_the_results": {"doubts": ["This four-layer slab takes a slight (2×1) distortion, which is calculated and not a measured one."]}, "run_times": ["placing of the adsorbate's starts, by geometry alone: 3 s on 4 vCPUs (AMD EPYC).", "relaxations with a learned potential, and not DFT, 2 runs (98 atoms): 1 to 16 s each on one shared H100.", "anneals by molecular dynamics, and relaxations with a learned potential, and not DFT, 2 runs (98 atoms): 41 to 45 s each on one shared H100.", "search for poses with the learned potential PET-MAD-S 1.6.0 and D3 (98 atoms): 768 s on 16 vCPUs (AMD EPYC).", "r²SCAN+rVV10 relaxation, with the learned potential PET-MAD choosing the steps, 6 runs (96 to 98 atoms): 97 to 451 s each on 16 vCPUs (AMD EPYC).", "r²SCAN+rVV10 single point, with a search for lower electronic states, 5 runs (96 to 98 atoms): 520 to 673 s each on 16 vCPUs (AMD EPYC).", "r²SCAN+rVV10 relaxation of a molecule in the DFT code, with the learned potential PET-MAD choosing the steps (2 atoms): 15 s on 8 vCPUs (AMD EPYC).", "r²SCAN+rVV10 single point of a molecule in the DFT code, with a search for lower electronic states (2 atoms): 15 s on 8 vCPUs (AMD EPYC).", "search for the step's paths with the learned potential PET-MAD and D3(BJ) (98 atoms): 767 s on 16 vCPUs (AMD EPYC).", "r²SCAN+rVV10 search for saddles and their ends in the DFT code, with the learned potential PET-MAD choosing the steps (98 atoms): 2,335 s on 16 vCPUs (AMD EPYC).", "rev-vdW-DF2 single point of a molecule in the DFT code, with a search for lower electronic states (2 atoms): 9 s on 8 vCPUs (AMD EPYC).", "optB88-vdW single point of a molecule in the DFT code, with a search for lower electronic states (2 atoms): 10 s on 8 vCPUs (AMD EPYC).", "RPBE single point of a molecule in the DFT code, with a search for lower electronic states (2 atoms): 5 s on 8 vCPUs (AMD EPYC).", "rev-vdW-DF2 single point, with a search for lower electronic states, 2 runs (96 to 98 atoms): 290 to 313 s each on 16 vCPUs (AMD EPYC).", "optB88-vdW single point, with a search for lower electronic states, 2 runs (96 to 98 atoms): 380 s each on 16 vCPUs (AMD EPYC, Intel Xeon).", "RPBE single point, with a search for lower electronic states, 2 runs (96 to 98 atoms): 238 to 313 s each on 16 vCPUs (AMD EPYC).", "rev-vdW-DF2 single points on 3 structures in the DFT code, with a search for lower electronic states (98 atoms): 740 s on 16 vCPUs (AMD EPYC).", "optB88-vdW single points on 3 structures in the DFT code, with a search for lower electronic states (98 atoms): 714 s on 16 vCPUs (AMD EPYC).", "RPBE single points on 3 structures in the DFT code, with a search for lower electronic states (98 atoms): 712 s on 16 vCPUs (AMD EPYC).", "r²SCAN+rVV10 force constants by finite differences in the DFT code, 5 runs (96 to 98 atoms): 205 to 694 s each on 16 vCPUs (AMD EPYC).", "r²SCAN+rVV10 force constants by finite differences in the DFT code (2 atoms): 29 s on 8 vCPUs (AMD EPYC)."]}